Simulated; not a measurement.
{"formula": "LaYNi4Sn2", "space_group": "P-6m2", "property": "orbital make-up of the electronic states", "method": {"name": "r²SCAN, with Löwdin's projections of the states", "program": "our DFT code", "known_error": "In our tests on 61 crystals, our DFT code and VASP agreed within 0.05 eV on a centre and 1 point on a share nine times in ten, but another choice of orbitals often changes a share by 10 to 60% of itself, and typically moves a centre by 0.1 eV, or by 0.3 for an early metal's d and 0.7 for a metal's p."}, "notes": ["Our DFT code projects the states on free atoms' orbitals, made orthogonal by Löwdin's method, and our own script averages over energy, so counts and shares are approximate.", "A shell's centre is the mean energy of the middle 80% of its filled states, over all its element's atoms, and its marks are the means around their 10% and 90% points. Its count includes its share of the bonds, so a formally empty shell has one too.", "Energies are from the Fermi level, and states are counted down to −12 eV, or −17 for La 5d, Y 4d, Sn 5s and Sn 5p. A shell may have gaps between its marks, so its centre is a mean and needn't be a level. Weight in a distant band can pull a mark far out, and the centre too.", "Densities of states are of both spins, and are converged to about 5%, except beside narrow peaks and in dips. Those at the Fermi level are averaged over about 0.1 eV, so beside a steep edge they take in its tail.", "The rest of the states lies in shells that aren't named, such as most elements' outer s, or in no orbital, as between the atoms. Most metals' empty p shells aren't projected on, so their neighbours' counts and shares take in part of that weight.", "The d shells of La and Y are wide enough to take in part of the neighbours' states, so their weight in the filled states and at the Fermi level can be too high.", "The f shell of La is empty in the free atom, so its count is mixed in from other states, and its weight in the filled states and at the Fermi level depends much on the projection.", "These states are calculated without spin–orbit coupling, which would split Sn 5p."], "values": {"filled_shells": {"La 5d": {"electrons_per_atom": 2.2, "centre_eV": -2.32, "lower_mark_eV": -6.3, "upper_mark_eV": -0.4}, "La 4f": {"electrons_per_atom": 0.2, "centre_eV": -1.6, "lower_mark_eV": -3.7, "upper_mark_eV": -0.3}, "Y 4d": {"electrons_per_atom": 2.1, "centre_eV": -2.53, "lower_mark_eV": -6.4, "upper_mark_eV": -0.5}, "Ni 3d": {"electrons_per_atom": 8.9, "centre_eV": -1.77, "lower_mark_eV": -3.0, "upper_mark_eV": -1.0}, "Sn 5s": {"electrons_per_atom": 1.3, "centre_eV": -8.32, "lower_mark_eV": -9.3, "upper_mark_eV": -4.9}, "Sn 5p": {"electrons_per_atom": 3.1, "centre_eV": -3.22, "lower_mark_eV": -5.2, "upper_mark_eV": -0.6}}, "states_at_the_fermi_level_per_eV_per_atom": 0.68, "mean_states_per_eV_per_atom_in_ranges_from_the_fermi_level": {"−1.5 to 0 eV": 1.46, "−0.3 to 0 eV": 0.64, "0 to 0.3 eV": 0.68, "0 to 1.5 eV": 0.49}, "shares_at_the_fermi_level_percent": {"Ni 3d": 40, "Sn 5p": 20, "La 5d": 16, "Y 4d": 9, "La 4f": 1, "Sn 5s": 1, "the rest": 13}, "states_at_the_fermi_level_per_eV_per_atom_of_its_element": {"La 5d": 0.86, "La 4f": 0.076, "Y 4d": 0.48, "Ni 3d": 0.54, "Sn 5s": 0.019, "Sn 5p": 0.55}}, "structure": {"cell": {"a": 4.349, "c": 9.207}, "sites": [["La", "1a", 0, 0, 0], ["Y", "1d", "1/3", "2/3", 0.5], ["Ni", "2g", 0, 0, 0.3237], ["Ni", "2h", "1/3", "2/3", 0.1996], ["Sn", "2i", "2/3", "1/3", 0.263]], "relaxed_in": "r²SCAN", "starting_structure": "a calculated one from the Open Quantum Materials Database"}, "ground_state": {"method": "r²SCAN", "program": "our DFT code", "energy_above_hull_meV_per_atom": 71, "magnetic_order": "none"}, "notes_on_the_results": {"notes": ["Within 1.5 eV of the Fermi level the density of states, per eV and atom and averaged over about 0.1 eV, is highest (3.87) at −1.25 eV. It stays above half of that from −2.08 to −1.07 eV, which reaches beyond those 1.5 eV. Within 1.5 eV of the Fermi level it is lowest (0.13) at +1.45 eV."]}, "run_times": {"this_property": ["Our DFT code, r²SCAN single point with density of states (8 atoms, 400 k-points, 2,023-point k-mesh for the density of states): 89 s on 4 vCPUs (AMD EPYC)."]}}